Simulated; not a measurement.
{"step": "Ni(CH2CHCH2)* → Ni(CH2CHCH)* + H*", "covered_by": "Al(CH3)*, 6 in the cell, or 6.4 a nm²", "face": "NiAl(110)", "about": "Part of a network of reactions for the thermal atomic layer deposition of NiAl on itself. The slab was cut from the crystal at rev-vdW-DF2's lattice (a = 2.881 Å), and is 6.2 Å thick, with its lowest 50% of atoms held and Al and Ni outermost. In rev-vdW-DF2 it had the lowest surface energy of 8 endings of 5 low-index faces that aren't polar, each in its smallest cell, at chemical potentials midway between those of the film's equilibria with its two neighbouring solids. In rev-vdW-DF2's tests of this slab with Cl, CO and an adatom, a finer k-mesh than the energies' moved an energy of adsorption by up to 0.02 eV (1.2%), a wider cell (where the site was the same) by 0.01 eV (1.1%), and more held layers by 0.04 eV (2.9%), where the percentages are of those energies' mean size.", "method": "Plane-wave PAW DFT in our DFT code. rev-vdW-DF2 made the structures and vibrations, from starts that learned potentials proposed, and r²SCAN+rVV10, optB88-vdW and RPBE are single points on those structures. optB88-vdW is close kin to rev-vdW-DF2, so their agreement shows little. RPBE has no dispersion, so it binds large fragments too weakly, to the slab and to each other. A star marks what is adsorbed. Energies are electronic, with no zero-point energy unless they say so. PET-MAD ran with D3 dispersion. The slab is Al32Ni32, with its lowest 32 atoms held, in a cell of 0.94 nm² by 25 Å, with a dipole correction. Its k-mesh is 2×2 shifted for structures and 3×3 for energies, which are extrapolated from a Gaussian smearing of 0.2 eV. Each energy had a search for lower electronic states. rev-vdW-DF2's also tested for a magnet, and the other methods have spin only where it found one. In a bond or a structure the slab's atoms are marked (s) and the layer's (l), and z is from the slab's highest atom under the layer alone. Atoms count as bonded within 1.22 times the sum of their covalent radii plus 0.1 Å, and hollows of different stacking aren't told apart. Wavenumbers are with the slab held still, so by the reduced mass the stretch of a bond to one of its atoms is too low, by up to about half where that atom is much the lighter. The layer is held still too, so the stretch of a heavy atom's bond to one of its light atoms can be several times too low. The layer's copies are spectators, and whatever the equation names is added to them. Every structure has that same count, which stay whole on the slab but are arranged anew, and its energy is taken against the layer alone, as its own search arranged it, which needn't be the lowest way. What is added can squeeze the spectators into the rest of a small cell, which can cost more than on a wide face at this coverage. Only a metal atom that is added, bare or in a complex, may bond to spectators, and not if one of its ligands is their like. Any other bond to one counts as another species, and so as another step. Whether such a layer would form, or last at a process's temperature, isn't tested here. Each reactant and product is at its lowest found, in a cell of its own with the whole layer.", "the_layer_alone_in_rev-vdW-DF2": {"copies_by_their_bonds": {"Al to 2 Al and 2 Ni": 6}, "contacts_of_bonding_length_between_copies": {"Al–Al": 4}}, "search": "The learned potential PET-MAD began 18 scans and 40 guesses with the bonds half made, tried tops in 112 further arrangements of the spectators, and refined the lowest. DFT tried 2 of its lowest paths, and a lower one may exist. Moves between sites, of the spectators too, are taken to be faster than the step.", "known_errors": ["Against 15 barriers of small molecules on Ru, Rh, Ir and NiAl, derived from measurements (three are those of functionals that match molecular beams, one of them RPBE), the mean absolute error was 0.41 eV (46% of the mean size) in rev-vdW-DF2, 0.50 (55%) in r²SCAN+rVV10, 0.35 (39%) in optB88-vdW and 0.16 (18%) in RPBE. On average rev-vdW-DF2 put the 7 from the gas 0.56 eV (77%) too low, the 5 splittings on the surface 0.29 eV (31%) too low and the 3 recombinations 0.28 eV (22%) too high. In rev-vdW-DF2, 29 differences between them of over 0.2 eV (0.87 on average) were 58% off, and 86% had the right sign. So rev-vdW-DF2 missed our pass mark (0.2 eV and 25%, with differences under 50% off and 85% right in sign). RPBE met it. Trends between faces are barely tested. No measured case had a halogen, a precursor or a large ligand, or was on Mo or a silicide.", "In all 26 whole reactions that were checked against tabulated enthalpies (of metal halides, carbonyls and RuO₄), all four methods put the way from the gaseous precursor to the film too far uphill, by a mean 1.6 to 1.9 eV a molecule (47% to 57% of the mean size). Their spread doesn't show this error, and how it's shared among the steps is unknown.", "That check is of clean faces. Among spectators only two values were checked, water's binding among O on Ru and CO's barrier to burning among O on Rh (with 0.44 of a layer, against the measured 0.5), and the mean absolute error was 0.18 eV (20% of the mean size) in rev-vdW-DF2, 0.33 (37%) in r²SCAN+rVV10, 0.18 (21%) in optB88-vdW and 0.27 (30%) in RPBE. These are too few for a pass.", "A lower arrangement may exist. A fragment that is no step's reactant has seldom had such a start.", "Of 161 random states and tops on covered faces, a search twice as long from another seed found one lower by over 0.1 eV for 29 (18%), by 1.12 eV at most, and only a higher one for 25. It found one for 1 of the 2 that had none.", "In 14 random cases with no spin in the narrower cells, VASP's r²SCAN+rVV10 gave the saddles' heights over their two ends within 0.008 eV of this program's on average (1.0% of their mean size), and 0.04 eV at worst."], "outcome": "The top is a saddle that was converged on DFT's forces, with a negative curvature along its mode. DFT relaxations from its two sides gave the structures before and after it. Those could stop at 0.05 eV/Å, so either may be a shelf and no true minimum.", "top_above_the_reactants_eV": {"covered": {"rev-vdW-DF2": 1.15, "r²SCAN+rVV10": 1.18, "optB88-vdW": 1.27, "RPBE": 1.2, "range": "0.12 eV, 10% of their mean size (0.12 eV without RPBE)"}, "clean": {"rev-vdW-DF2": 1.24, "r²SCAN+rVV10": 1.19, "optB88-vdW": 1.39, "RPBE": 1.52}}, "top_above_the_products_eV": {"covered": {"rev-vdW-DF2": 0.33, "r²SCAN+rVV10": 0.33, "optB88-vdW": 0.37, "RPBE": 0.21, "range": "0.16 eV, 52% of their mean size (0.04 eV without RPBE)"}, "clean": {"rev-vdW-DF2": 0.7, "r²SCAN+rVV10": 0.78, "optB88-vdW": 0.74, "RPBE": 0.57}}, "reaction_energy_eV": {"covered": {"rev-vdW-DF2": 0.82, "r²SCAN+rVV10": 0.84, "optB88-vdW": 0.9, "RPBE": 0.99, "range": "0.17 eV, 19% of their mean size (0.08 eV without RPBE)", "signs": "agree"}, "clean": {"rev-vdW-DF2": 0.55, "r²SCAN+rVV10": 0.41, "optB88-vdW": 0.65, "RPBE": 0.95}}, "rise_of_the_top_from_the_clean_face_eV": {"rev-vdW-DF2": 0.17, "r²SCAN+rVV10": 0.16, "optB88-vdW": 0.17, "RPBE": 0.91, "range": "0.75 eV, 213% of their mean size (0.01 eV without RPBE)", "signs": "agree"}, "rates": {"about": "By transition-state theory, at kT/h over the highest in free energy of the top and the two sides, with no tunnelling, diffusion or count of equivalent paths. Where two fragments meet, a constant is per site, and is to be multiplied by both coverages. The adsorbate's atoms vibrate harmonically on a rigid slab, with imaginary modes and those under 50 cm⁻¹ raised to that, which understates the entropy of what is loosely bound. They leave out the layer's own vibrations and the entropy of its arrangements.", "°C": [200, 300, 400], "forward": {"rev-vdW-DF2_zero_point_change_to_the_top_eV": -0.19, "rev-vdW-DF2_prefactor_over_the_top_at_300_°C_per_s": "3.9e+12", "log10_rate_constant_per_s": {"rev-vdW-DF2": [2.4, 4.2, 5.5], "r²SCAN+rVV10": [2.1, 3.9, 5.3], "optB88-vdW": [1.0, 3.1, 4.5], "RPBE": [1.8, 3.7, 5.1], "range": [1.4, 1.1, 1.0], "range_without_RPBE": [1.4, 1.1, 1.0]}}, "backward": {"rev-vdW-DF2_zero_point_change_to_the_top_eV": 0.0, "rev-vdW-DF2_prefactor_over_the_top_at_300_°C_per_s": "1.1e+13", "log10_rate_constant_per_s": {"rev-vdW-DF2": [9.5, 10.2, 10.6], "r²SCAN+rVV10": [9.5, 10.1, 10.6], "optB88-vdW": [9.1, 9.8, 10.3], "RPBE": [10.8, 11.2, 11.5], "range": [1.7, 1.4, 1.2], "range_without_RPBE": [0.4, 0.4, 0.3]}}}, "in_rev-vdW-DF2": {"apart": {"Ni(CH2CHCH2)*": "Ni to 2 Al and 2 Ni; Ni to a spectator's Al", "Ni(CH2CHCH)*": "Ni to 2 Al and 1 Ni; C to 1 Al and 1 Ni; C to 1 Ni; Ni to a spectator's Al (×3)", "H*": "H to 2 Ni"}, "along_the_path": {"before": {"eV_against_the_top_on_the_structures_mesh": -1.14, "parting_C2–H3_Å": 1.09, "bonded": "Ni to 2 Al and 2 Ni; Ni to a spectator's Al"}, "top": {"eV_against_the_top_on_the_structures_mesh": 0.0, "parting_C2–H3_Å": 1.59, "bonded": "Ni to 2 Al and 2 Ni; C to 1 Ni; H to 1 Ni; Ni to a spectator's Al"}, "after": {"eV_against_the_top_on_the_structures_mesh": -0.26, "parting_C2–H3_Å": 2.36, "bonded": "Ni to 2 Al and 2 Ni; C to 1 Ni; H to 2 Ni; Ni to a spectator's Al"}}, "at_the_top": {"bonds_to_the_slab_Å": {"Ni1–Ni(s)": [2.4, 2.45], "Ni1–Al(s)": [2.43, 2.6], "C2–Ni(s)": [2.02], "H3–Ni(s)": [1.6]}, "own_bonds_Å": {"Ni1–C2": 1.99, "C2–H4": 1.1, "Ni1–C5": 2.02, "C2–C5": 1.42, "C5–H6": 1.1, "Ni1–C7": 2.08, "C5–C7": 1.42, "C7–H8": 1.09, "C7–H9": 1.1}, "bader_charge_e": -1.16, "bader_charges_e": {"Ni1": -0.53, "C2": -0.33, "H3": -0.07, "H4": -0.02, "C5": -0.08, "H6": 0.04, "C7": -0.17, "H8": 0.02, "H9": -0.03}, "work_function_eV": {"the_layer_alone": 4.16, "with_it": 4.12}, "wavenumbers_cm-1": "1023i 110 134 157 165 194 267 338 414 442 501 628 696 828 857 923 981 1081 1207 1235 1368 1397 1437 2900 2955 2994 3080", "to_the_nearest_spectators_Å": ["Ni1–Al(l) 2.49", "H9–Al(l) 2.51", "H3–Al(l) 2.82"], "structure_Å": "Ni1 0.00 0.00 1.57; C2 -0.85 -1.74 2.01; H3 -2.06 -2.31 1.16; H4 -0.39 -2.72 2.24; C5 -0.94 -0.88 3.13; H6 -0.42 -1.19 4.05; C7 -1.39 0.46 3.04; H8 -1.23 1.12 3.90; H9 -2.31 0.66 2.48; Al(s) -1.75 1.12 0.00; Al(s) 1.28 -1.07 -0.19; Ni(s) 0.69 1.33 -0.31; Ni(s) -1.30 -1.43 0.06; Al(l) 1.26 2.13 1.84; Al(l) -3.80 2.57 1.83; Al(l) -3.50 -4.65 1.79"}}, "notes": ["Ni(CH2CHCH)* is bound differently on the clean face (Ni to 2 Al and 2 Ni; C to 1 Al and 2 Ni), so the two faces' values are of unlike states."], "doubts": ["Some of these results are doubtful; see the notes after them."], "notes_on_the_results": {"doubts": ["In rev-vdW-DF2 3 of 5 starts of Ni(CH2CHCH)* didn't stay as they were. The lowest of those bonded to a spectator, or changed or pushed off one, 0.09 eV below the given state, which may be short-lived."]}, "run_times": ["a search for a fragment's layers with the learned potential PET-MAD (119 atoms): 1,716 s on 16 vCPUs (AMD EPYC).", "anneals by molecular dynamics, and relaxations with a learned potential, and not DFT (94 atoms): 139 s on one shared H100.", "relaxations with a learned potential, and not DFT (94 atoms): 1 s on one shared H100.", "rev-vdW-DF2 relaxation of a slab in our DFT code, 5 runs (94 atoms): 92 to 120 s each on 16 vCPUs (AMD EPYC, Intel Xeon).", "rev-vdW-DF2 single point on a slab in our DFT code, with a search for lower electronic states, 3 runs (94 to 103 atoms): 32 to 561 s each on 16 vCPUs (AMD EPYC, Intel Xeon).", "a search for a fragment's poses with the learned potential PET-MAD (73 atoms): 301 s on 16 vCPUs (AMD EPYC).", "a search for a step's saddles with the learned potential PET-MAD, 2 runs (73 to 103 atoms): 390 to 2,441 s each on 16 vCPUs (AMD EPYC, Intel Xeon).", "a search for a fragment's poses among spectators with the learned potential PET-MAD (103 atoms): 399 s on 16 vCPUs (AMD EPYC).", "rev-vdW-DF2 search for a saddle and its ends in our DFT code, with the learned potential PET-MAD choosing the steps (103 atoms): 744 s on 16 vCPUs (AMD EPYC).", "r²SCAN+rVV10 single point on a slab in our DFT code, with a search for lower electronic states, 2 runs (94 to 103 atoms): 92 to 193 s each on 16 vCPUs (AMD EPYC, Intel Xeon).", "optB88-vdW single point on a slab in our DFT code, with a search for lower electronic states, 2 runs (94 to 103 atoms): 35 to 37 s each on 16 vCPUs (AMD EPYC).", "RPBE single point on a slab in our DFT code, with a search for lower electronic states, 2 runs (94 to 103 atoms): 22 to 38 s each on 16 vCPUs (AMD EPYC, Intel Xeon).", "rev-vdW-DF2 force constants of an adsorbate by finite differences in our DFT code, 2 runs (103 atoms): 458 to 468 s each on 16 vCPUs (AMD EPYC, Intel Xeon)."]}